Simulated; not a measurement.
{"formula": "SrLa5Te8", "space_group": "I-4", "property": "electric field gradients and quadrupole couplings", "method": {"name": "r²SCAN+rVV10", "program": "dft", "known_error": "In our tests on 74 crystals, 83 quadrupole couplings of various elements lay typically 10% from the measured ones, and within 25% four times in five, though small ones can be far off."}, "notes": ["The gradients are for atoms at rest. Vzz is the tensor's principal value of largest size. A coupling is the size of eQVzz/h, for the isotope's tabulated quadrupole moment Q (Stone, IAEA, INDC(NDS)-0833, 2021). A site's number counts its element's sites in the structure's order.", "Spin–orbit coupling is left out, which can move the gradients at and beside Te. In our tests it moved some heavy elements' by next to nothing, and Bi's in Bi₂Se₃ by over half."], "caution": "Some of these results are doubtful; see the notes after them.", "structure": {"cell": {"a": 9.699, "c": 9.7}, "sites": [["Sr", "2a", 0, 0, 0], ["La", "2c", 0, 0.5, 0.25], ["La", "8g", 0.1259, 0.2507, 0.6283], ["Te", "8g", 0.0752, 0.3275, 0.9516], ["Te", "8g", 0.0758, 0.1766, 0.3052]], "relaxed_in": "r²SCAN+rVV10", "starting_structure": "a calculated one from the Alexandria database"}, "values": {"sites": {"Sr": {"Vzz_1e21_V_per_m2": 2.63, "asymmetry": 0.0, "isotope": "87Sr", "quadrupole_coupling_size_MHz": 19.4, "highest_NQR_line_MHz": 3.23}, "La1": {"Vzz_1e21_V_per_m2": 3.55, "asymmetry": 0.0, "Vzz_axis": "along c", "isotope": "139La", "quadrupole_coupling_size_MHz": 17.7, "highest_NQR_line_MHz": 3.79}, "La2": {"Vzz_1e21_V_per_m2": 4.45, "asymmetry": 0.25, "Vzz_axis": "at right angles to c", "isotope": "139La", "quadrupole_coupling_size_MHz": 22.2, "highest_NQR_line_MHz": 4.72}, "Te1": {"Vzz_1e21_V_per_m2": 4.07, "asymmetry": 0.31}, "Te2": {"Vzz_1e21_V_per_m2": -4.23, "asymmetry": 0.44}}}, "ground_state": {"method": "r²SCAN+rVV10", "program": "dft", "energy_above_hull_meV_per_atom": 1, "magnetic_order": "none"}, "notes_on_the_results": {"notes": ["At Sr, Te1 and Te2, a coarser mesh of k-points may change the gradient by up to a quarter, or by 0.04 × 10²¹ V/m² where it is small.", "The remaining notes are on the crystal's structure and ground state.", "The ground state's Fermi level lies about 0.4 eV above a gap of about 1.5 eV, with 1 electron between them for every 14 atoms."]}, "run_times": {"this_property": ["r²SCAN+rVV10 single point with electric field gradients, 2 runs (14 atoms): 26 s (192 k-points) and 47 s (500 k-points) on 16 vCPUs (AMD EPYC)."]}}